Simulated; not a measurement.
{"material": "amorphous Si₀.₆Er₀.₄O₁.₈ on monolayer MoS₂", "family": "amorphous insulators on monolayer channels", "design": {"channel": "MoS2", "host": "Si", "guest": "Er", "share": 0.4, "nitrogen": 0}, "what": "one cell of amorphous Si₀.₆Er₀.₄O₁.₈", "formula": "Er16O72Si24", "method": "Quenched from the melt with the learned potential PET-MAD, which also gave the vibrations, and relaxed with its cell in r²SCAN (our DFT code). The gap with vibrations is from one snapshot, so its difference from the gap at rest is noisy. A gap is at Γ. It passes over one filled level for every 20 anions, and up to as many empty ones that are spread over fewer than ten atoms. The optical permittivity is from r²SCAN in VASP.", "check_against_measurements": {"summary": "This method failed its check, against 20 barriers for holes by photoemission on MoS₂ and WS₂ of one or more layers. A change of insulator was 1.31 eV off (root mean square), where 0.5 was allowed and predicting no change gives 1.28. The values were 1.0 eV off, and the worst, one each of TiO₂ and ZnO, 2.5 eV. Three changes of channel on silica were 0.95 eV off, against 0.57. Six conduction edges by internal photoemission were from 0.4 eV too low to 1.4 eV too high. These figures are from before hydrogen was tethered to the anions in the melt. The channel's gap, which the barrier for electrons subtracts, is unchecked, as are the density, the permittivity and the bonds.", "properties": {}}, "known_limit": "Where our DFT code holds a lanthanide's 4f shell in the core, it uses pslibrary's PAW files with an added f projector. That projector was set by agreement with VASP, so a repeat in VASP isn't wholly independent.", "caveats": ["The learned potential treated Er as Y. DFT has Er with its 4f shell in the core, so the edges leave out any 4f levels.", "By our own rule, a cell is partly crystallised if its cations' strongest Bragg peak is over half a perfect crystal's. Glassy ones have 0.15 to 0.4 of it, and some lie between.", "The hybrid's gaps of these glasses can miss those of real films by about 2 eV either way. Silica's is 9.9 eV against a measured 8.9 (Afanas'ev and Stesmans, 2000)."], "quench_ps": 13.8, "partly_crystallised": false, "density_g_cm3": 4.955, "optical_permittivity_zz": 2.802, "gap_ev": {"r2scan": 4.734, "hse06": 5.847, "dielectric_dependent_pbe0": 7.64, "dielectric_dependent_pbe0_with_vibrations": 7.506}, "cations": {"Er": {"anions_around": 6.438, "median_bond_angstrom": 2.302}, "Si": {"anions_around": 4.042, "median_bond_angstrom": 1.635}}, "largest_force_left_ev_angstrom": 0.048, "structure_from_learned_potential": {"lattice_angstrom": [[11.573, 0.0, 0.0], [0.0, 11.573, 0.0], [0.0, 0.0, 11.573]], "sites_fractional": [["Er", 0.2066, 0.8373, 0.5146], ["O", 0.6747, 0.8476, 0.5146], ["Si", 0.2308, 0.5263, 0.8518], ["O", 0.7672, 0.4493, 0.7611], ["Si", 0.0867, 0.7003, 0.2944], ["Er", 0.3769, 0.361, 0.0099], ["Er", 0.7745, 0.4536, 0.5745], ["O", 0.9307, 0.9076, 0.8504], ["O", 0.9575, 0.4711, 0.5503], ["O", 0.3751, 0.4521, 0.5965], ["O", 0.5844, 0.4184, 0.5952], ["Si", 0.3254, 0.0504, 0.3596], ["Si", 0.7963, 0.9307, 0.8067], ["O", 0.9214, 0.6245, 0.969], ["O", 0.0933, 0.8393, 0.6754], ["O", 0.7879, 0.2532, 0.6202], ["O", 0.2262, 0.1467, 0.3828], ["Si", 0.236, 0.4328, 0.6127], ["O", 0.0735, 0.2866, 0.2914], ["Er", 0.533, 0.9731, 0.4793], ["O", 0.1995, 0.4758, 0.2505], ["O", 0.2395, 0.2922, 0.6373], ["Er", 0.3305, 0.5539, 0.344], ["Si", 0.7795, 0.3208, 0.2776], ["O", 0.4891, 0.3745, 0.8443], ["O", 0.9838, 0.4256, 0.8565], ["O", 0.2378, 0.3875, 0.8787], ["O", 0.1787, 0.5057, 0.713], ["O", 0.5196, 0.5975, 0.0161], ["O", 0.0213, 0.5855, 0.3525], ["Si", 0.1353, 0.3705, 0.1926], ["Si", 0.1293, 0.1974, 0.6359], ["O", 0.3773, 0.9703, 0.9487], ["O", 0.2034, 0.1166, 0.9155], ["O", 0.0037, 0.0802, 0.3712], ["Si", 0.0031, 0.7359, 0.6489], ["Er", 0.4676, 0.2744, 0.694], ["O", 0.7229, 0.1328, 0.102], ["Si", 0.7562, 0.7736, 0.6011], ["O", 0.6228, 0.7605, 0.1412], ["O", 0.822, 0.438, 0.3341], ["O", 0.903, 0.8591, 0.1227], ["Si", 0.7433, 0.1212, 0.6122], ["Er", 0.6461, 0.4552, 0.9032], ["O", 0.8155, 0.1948, 0.3258], ["O", 0.8158, 0.3314, 0.1404], ["Er", 0.8648, 0.2887, 0.7925], ["Si", 0.3849, 0.6957, 0.7119], ["Si", 0.9872, 0.564, 0.8613], ["Si", 0.499, 0.5262, 0.5784], ["O", 0.5514, 0.9857, 0.1492], ["Er", 0.096, 0.2842, 0.9533], ["O", 0.0639, 0.2358, 0.5171], ["O", 0.8259, 0.9585, 0.302], ["Si", 0.626, 0.6266, 0.1098], ["Si", 0.5539, 0.4167, 0.2218], ["Er", 0.9029, 0.5384, 0.1632], ["O", 0.3972, 0.1427, 0.7965], ["Si", 0.3855, 0.6352, 0.054], ["O", 0.2945, 0.9685, 0.253], ["O", 0.3186, 0.7193, 0.5934], ["O", 0.4259, 0.4052, 0.2669], ["O", 0.7334, 0.5607, 0.0551], ["O", 0.0764, 0.6686, 0.5479], ["O", 0.0311, 0.4129, 0.107], ["O", 0.3358, 0.6109, 0.8112], ["O", 0.0462, 0.207, 0.751], ["O", 0.8029, 0.0578, 0.5003], ["O", 0.7982, 0.0528, 0.7266], ["O", 0.1205, 0.6045, 0.8967], ["O", 0.1827, 0.8599, 0.9033], ["O", 0.0165, 0.8209, 0.3294], ["O", 0.8945, 0.7926, 0.5812], ["O", 0.3402, 0.971, 0.4786], ["Si", 0.8922, 0.8359, 0.2622], ["O", 0.3893, 0.6566, 0.1909], ["O", 0.5557, 0.3703, 0.0887], ["Si", 0.8639, 0.0741, 0.3762], ["Si", 0.3228, 0.8517, 0.9033], ["O", 0.9205, 0.1986, 0.9756], ["O", 0.6041, 0.551, 0.2326], ["O", 0.6358, 0.3175, 0.2853], ["O", 0.3885, 0.8188, 0.7828], ["O", 0.5059, 0.6287, 0.677], ["O", 0.96, 0.6467, 0.7478], ["O", 0.4567, 0.1053, 0.3473], ["O", 0.6031, 0.1155, 0.6034], ["O", 0.2117, 0.7174, 0.3532], ["O", 0.499, 0.5815, 0.4509], ["O", 0.3618, 0.7662, 0.0091], ["Er", 0.7184, 0.9368, 0.0913], ["Si", 0.3454, 0.1045, 0.9191], ["O", 0.8135, 0.7233, 0.285], ["O", 0.2993, 0.5405, 0.0067], ["O", 0.1673, 0.064, 0.6335], ["O", 0.7299, 0.2896, 0.9309], ["Er", 0.0248, 0.7779, 0.995], ["O", 0.1805, 0.4776, 0.4894], ["Er", 0.429, 0.856, 0.1915], ["Er", 0.5344, 0.1614, 0.1703], ["Si", 0.0935, 0.1891, 0.3879], ["Er", 0.0937, 0.9999, 0.7933], ["O", 0.714, 0.9478, 0.9143], ["O", 0.7275, 0.642, 0.5577], ["O", 0.2156, 0.295, 0.1051], ["O", 0.4087, 0.1738, 0.0256], ["Er", 0.6395, 0.7033, 0.3799], ["O", 0.5115, 0.8333, 0.3561], ["O", 0.0606, 0.6815, 0.159], ["Si", 0.051, 0.5432, 0.4852], ["Si", 0.7988, 0.2313, 0.0384], ["O", 0.7402, 0.8234, 0.7319]]}, "structure_after_r2scan": {"lattice_angstrom": [[11.676, -0.02, 0.15], [-0.02, 11.346, 0.08], [0.15, 0.08, 11.391]], "sites_fractional": [["Er", 0.209, 0.8338, 0.5102], ["O", 0.6716, 0.8479, 0.514], ["Si", 0.2316, 0.5278, 0.8515], ["O", 0.7765, 0.4571, 0.7512], ["Si", 0.0878, 0.6986, 0.2909], ["Er", 0.3821, 0.3468, 0.98], ["Er", 0.779, 0.451, 0.5602], ["O", 0.9293, 0.9044, 0.8479], ["O", 0.9619, 0.4656, 0.5563], ["O", 0.3804, 0.4532, 0.5985], ["O", 0.5892, 0.4207, 0.5877], ["Si", 0.3266, 0.047, 0.3612], ["Si", 0.7943, 0.9222, 0.8101], ["O", 0.9232, 0.6243, 0.9739], ["O", 0.0916, 0.8461, 0.6669], ["O", 0.7853, 0.2539, 0.6243], ["O", 0.2248, 0.1417, 0.3812], ["Si", 0.2408, 0.4368, 0.6125], ["O", 0.0788, 0.291, 0.2909], ["Er", 0.5302, 0.9725, 0.4804], ["O", 0.2089, 0.4825, 0.2442], ["O", 0.237, 0.2948, 0.6345], ["Er", 0.3295, 0.5574, 0.3502], ["Si", 0.7711, 0.3181, 0.284], ["O", 0.5078, 0.3854, 0.8337], ["O", 0.9862, 0.4257, 0.8568], ["O", 0.2343, 0.3853, 0.8707], ["O", 0.1812, 0.5149, 0.7104], ["O", 0.5255, 0.6003, 0.0119], ["O", 0.0231, 0.58, 0.351], ["Si", 0.141, 0.3777, 0.1883], ["Si", 0.1296, 0.199, 0.6366], ["O", 0.3759, 0.9711, 0.9354], ["O", 0.1937, 0.1118, 0.9228], ["O", 0.0026, 0.079, 0.3674], ["Si", 0.0013, 0.7411, 0.6449], ["Er", 0.4794, 0.2796, 0.6899], ["O", 0.7184, 0.1365, 0.1007], ["Si", 0.7556, 0.7717, 0.597], ["O", 0.6259, 0.7557, 0.1521], ["O", 0.8095, 0.4324, 0.3517], ["O", 0.9041, 0.8628, 0.1192], ["Si", 0.7408, 0.1196, 0.6171], ["Er", 0.6574, 0.473, 0.8888], ["O", 0.8111, 0.1894, 0.3271], ["O", 0.8152, 0.3376, 0.1465], ["Er", 0.8678, 0.2952, 0.7908], ["Si", 0.3863, 0.6965, 0.704], ["Si", 0.9913, 0.5658, 0.8634], ["Si", 0.5038, 0.53, 0.5731], ["O", 0.5484, 0.9825, 0.141], ["Er", 0.0932, 0.2852, 0.9553], ["O", 0.0624, 0.2319, 0.5174], ["O", 0.8245, 0.953, 0.305], ["Si", 0.6254, 0.6208, 0.1121], ["Si", 0.5389, 0.4101, 0.2404], ["Er", 0.9007, 0.5402, 0.1601], ["O", 0.388, 0.1828, 0.8225], ["Si", 0.3893, 0.6293, 0.0505], ["O", 0.2978, 0.959, 0.2579], ["O", 0.3199, 0.7129, 0.584], ["O", 0.4281, 0.402, 0.3205], ["O", 0.7335, 0.5567, 0.0542], ["O", 0.0758, 0.6703, 0.5446], ["O", 0.0331, 0.4194, 0.1078], ["O", 0.3374, 0.6128, 0.8086], ["O", 0.0433, 0.2061, 0.7531], ["O", 0.8063, 0.0537, 0.5077], ["O", 0.7884, 0.0498, 0.7344], ["O", 0.1224, 0.6057, 0.9011], ["O", 0.1822, 0.8578, 0.898], ["O", 0.0152, 0.8192, 0.3274], ["O", 0.8932, 0.7945, 0.5762], ["O", 0.3425, 0.9689, 0.4844], ["Si", 0.894, 0.8319, 0.2598], ["O", 0.3932, 0.6507, 0.1896], ["O", 0.5199, 0.3644, 0.1077], ["Si", 0.8644, 0.0698, 0.3788], ["Si", 0.321, 0.8492, 0.8966], ["O", 0.9171, 0.2039, 0.9754], ["O", 0.6003, 0.5428, 0.2355], ["O", 0.6303, 0.3076, 0.2862], ["O", 0.3863, 0.8231, 0.771], ["O", 0.5097, 0.6333, 0.6733], ["O", 0.9635, 0.6527, 0.7513], ["O", 0.4566, 0.1036, 0.3463], ["O", 0.601, 0.1172, 0.6059], ["O", 0.2105, 0.7198, 0.3489], ["O", 0.5011, 0.5934, 0.4474], ["O", 0.3615, 0.7632, 0.0045], ["Er", 0.7177, 0.9376, 0.0989], ["Si", 0.3336, 0.1058, 0.9308], ["O", 0.8186, 0.7134, 0.2798], ["O", 0.308, 0.5303, 0.0017], ["O", 0.1744, 0.066, 0.6391], ["O", 0.7322, 0.3064, 0.9338], ["Er", 0.0238, 0.7803, 0.9938], ["O", 0.1853, 0.4803, 0.4875], ["Er", 0.4319, 0.8509, 0.1914], ["Er", 0.5293, 0.1598, 0.1693], ["Si", 0.0941, 0.1877, 0.3856], ["Er", 0.0914, 0.9998, 0.7939], ["O", 0.713, 0.9302, 0.9227], ["O", 0.73, 0.6394, 0.5486], ["O", 0.2155, 0.2996, 0.0964], ["O", 0.3937, 0.1638, 0.0447], ["Er", 0.6401, 0.7063, 0.3738], ["O", 0.5139, 0.8379, 0.3546], ["O", 0.0615, 0.6827, 0.1541], ["Si", 0.0537, 0.5403, 0.4861], ["Si", 0.797, 0.2394, 0.0402], ["O", 0.7404, 0.8138, 0.733]]}, "run_times": ["r²SCAN and HSE06 on the channel in our DFT code, 2 runs (3 to 12 atoms): 8 to 30 s each on 16 vCPUs (AMD EPYC, Intel Xeon).", "melt, quench and vibrations of the glass with PET-MAD, 6 runs (112 atoms): 2,034 to 2,403 s each on 4 vCPUs (AMD EPYC).", "r²SCAN relaxation of the glass in our DFT code, 6 runs (112 atoms): 150 to 847 s each on 16 vCPUs (AMD EPYC, Intel Xeon).", "levels of the glass in our DFT code, once with HSE06 and twice with dielectric-dependent PBE0, 6 runs (112 atoms): 226 to 433 s each on 16 vCPUs (AMD EPYC).", "melt and quench of the film with PET-MAD, 16 runs (138 atoms): 1,962 to 2,757 s each on 4 vCPUs (AMD EPYC).", "relaxation of the sheet on the film with PET-MAD and D3, 16 runs (174 atoms): 314 to 803 s each on 4 vCPUs (AMD EPYC, Intel Xeon).", "r²SCAN+rVV10 relaxation of the stack in our DFT code, 16 runs (174 atoms): 73 to 427 s each on 16 vCPUs (AMD EPYC, Intel Xeon)."]}